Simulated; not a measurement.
{"formula": "MgGe(PO4)2", "space_group": "C2/m", "property": "Bader charges", "method": {"name": "r²SCAN, with Bader's analysis of the density", "program": "our DFT code", "known_error": "In our tests on over 100 crystals, our DFT code's and VASP's mean charges of an element differed by 0.01 e in the median, and by about 0.3 e at most, in perchlorates, where our DFT code's match a calculation with all the electrons."}, "notes": ["Sites are numbered by element in the order of the structure's list, and are given only where an element's atoms differ by 0.05 e or more.", "A Bader charge is not an oxidation state: in a salt it's usually smaller, and in an alloy it also counts how the atoms share the space.", "Our own script averages the atoms' charges, and gives any maximum of the density on a bond between two like atoms of a non-metal or metalloid to those atoms.", "The remaining notes are on the crystal's structure and ground state.", "The gap in r²SCAN is typically 20 to 30% too narrow, by our tests."], "structure": {"cell": {"a": 7.677, "b": 5.141, "c": 6.363, "beta": 91.11}, "sites": [["Mg", "2a", 0, 0, 0], ["Ge", "2c", 0, 0, 0.5], ["P", "4i", 0.3489, 0, 0.2656], ["O", "4i", 0.2349, 0, 0.4608], ["O", "4i", 0.2527, 0, 0.0609], ["O", "8j", 0.0312, 0.2522, 0.7204]], "relaxed_in": "r²SCAN", "starting_structure": "a calculated one, made by putting other elements into a structure from the Materials Project or the Crystallography Open Database and relaxing it with the learned potential PET-OMat"}, "values": {"mean_charges_e": {"Mg": 1.79, "Ge": 2.66, "P": 3.89, "O": -1.53}, "charges_of_unlike_sites_e": {"O1": -1.49, "O2": -1.59, "O3": -1.52}, "mean_basin_volumes_Å3": {"Mg": 5.0, "Ge": 5.9, "P": 2.8, "O": 13.6}}, "ground_state": {"method": "r²SCAN", "program": "our DFT code", "energy_above_hull_meV_per_atom": 29, "magnetic_order": "none"}, "run_times": {"this_property": ["Our DFT code, r²SCAN single point with Bader charges (12 atoms, 288 k-points): 30 s on 4 vCPUs (AMD EPYC)."]}}